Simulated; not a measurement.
{"formula": "Sm3Fe5O12", "space_group": "Ia-3d", "property": "band gap and magnetic moments under pressure", "method": {"name": "r²SCAN+U (U = 2.5 eV on Fe), from cells of slightly less and more volume with the shape and atoms relaxed, at 0 K", "program": "our DFT code", "known_error": "In our tests of r²SCAN on nine mostly stiff crystals without moments, the gap's dE/d ln V was on average 1.0 eV from the measured one and its dE/dP 7 meV per GPa, though a soft crystal's error per GPa can be many times that, and those tests say nothing of a magnet's slopes; none of those tests used our PAW files with 4f in the core."}, "notes": ["With 4f held in the core, the band edges are those of the other electrons, and the real crystal may have a 4f level between them.", "The remaining notes are on the crystal's structure and ground state.", "Sm is calculated as trivalent, with its 4f electrons held in the core, so their moment and levels are left out. Its PAW file is pslibrary's, regenerated with an added f projector that was set by agreement with VASP.", "Sm's empty 4f level may really lie below the conduction band, and narrow the gap.", "In our tests on oxides, the gap in r²SCAN with a U missed measured ones by 0.5 eV on average, and was about as often too wide as too narrow.", "r²SCAN+U can choose the wrong magnetic order, or give one to a crystal that really has none."], "structure": {"cell": {"a": 12.539}, "sites": [["Sm", "24c", 0.125, 0, 0.25], ["Fe", "16a", 0, 0, 0], ["Fe", "24d", 0.375, 0, 0.25], ["O", "96h", 0.0285, 0.0548, 0.6497]], "relaxed_in": "r²SCAN+U (U = 2.5 eV on Fe)", "starting_structure": "a calculated one from the Materials Project"}, "values": {"gap_slope_with_pressure_meV_per_GPa": -8.5, "gap_slope_with_log_volume_eV": 1.39, "least_direct_gap_slope_with_log_volume_eV": 1.99, "log_moment_slope_with_log_volume": 0.1, "hydrostatic_bulk_modulus_GPa": 164}, "ground_state": {"method": "r²SCAN+U", "program": "our DFT code", "energy_above_hull_meV_per_atom": 0, "band_gap_eV": 2.17, "magnetic_order_without_4f_moments": "ferrimagnetic"}, "notes_on_the_results": {"notes": ["With 2% less and more volume (steps of 0.02 in ln V), and the shape and atoms relaxed, in the same magnetic order, the pressure changes by +3.43 and −3.13 GPa, which is a bulk modulus of 164 GPa.", "The r²SCAN+U gap changes by −30 meV when squeezed and by +26 meV when stretched, so dE/d ln V is 1.39 eV and dE/dP is −8.5 meV per GPa.", "The least direct gap changes by −42 meV when squeezed and by +37 meV when stretched, so its dE/d ln V is 1.99 eV and its dE/dP is −12.1 meV per GPa.", "The integral of the spin density's size, which is 1.12 μB per atom, changes by −0.21% when squeezed and by +0.19% when stretched, so d ln m/d ln V is 0.10. The net moment doesn't change."]}, "run_times": {"this_property": ["Our DFT code, r²SCAN+U relaxation in a fixed cell, 3 runs (80 atoms, 4×4×4 k-mesh, spin-polarised): from 1.8 min (1 step) to 3.8 min (4 steps) on 16 vCPUs (Intel Xeon), summing to 8.3 min.", "Our DFT code, r²SCAN+U single point with band energies, 6 runs (80 atoms, 4×4×4 k-mesh, bands at 16 k-points, spin-polarised): 37 s to 3.0 min each on 16 vCPUs, summing to 11 min.", "Together these used 5.2 vCPU-hours."]}}